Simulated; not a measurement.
{"formula": "Cs2TlSbF6", "space_group": "R3", "property": "Mössbauer parameters", "of": {"nucleus": "121Sb"}, "method": {"name": "r²SCAN", "program": "dft", "known_error": "In our tests its isomer shifts missed 16 measured ones by 0.5 mm/s on average, and its quadrupole couplings missed 83 measured ones of various elements, three of them Sb's, by 10% in the median."}, "notes": ["The parameters are for atoms at rest. Velocities are for the γ ray of 37.13 keV. The coupling is eQVzz, for the ground level's tabulated quadrupole moment Q of −543 mb (Stone, IAEA, INDC(NDS)-0833, 2021).", "The isomer shift is against InSb, from the density at the nucleus by a straight line that is fitted to the measured shifts of 16 sites. In our tests that line put InSb itself at +0.47 mm/s, and not at zero. How well it ranks similar crystals hasn't been tested.", "Spin–orbit coupling is left out, which can move the gradients at and beside Tl and Sb. In our tests it moved some heavy elements' by next to nothing, and Bi's in Bi₂Se₃ by over half.", "The remaining notes are on the crystal's structure and ground state.", "Without spin–orbit coupling, the gap in r²SCAN of a halide of Tl or Pb is typically about 10% too narrow.", "With spin–orbit coupling a gap in r²SCAN is usually too narrow, so it needn't be nearer the real one than the gap without."], "structure": {"cell": {"a": 6.992, "c": 15.861}, "sites": [["Cs", "3a", 0, 0, 0], ["Cs", "3a", 0, 0, 0.4967], ["Tl", "3a", 0, 0, 0.2433], ["Sb", "3a", 0, 0, 0.7585], ["F", "9b", 0.1033, 0.3609, 0.8086], ["F", "9b", 0.1542, 0.7346, 0.3439]], "relaxed_in": "r²SCAN", "starting_structure": "a calculated one from the Alexandria database"}, "values": {"sites": {"Sb": {"isomer_shift_mm_per_s": -7.32, "quadrupole_coupling_mm_per_s": 11.74, "Vzz_1e21_V_per_m2": -26.8, "asymmetry": 0, "Vzz_axis": "along c"}}}, "ground_state": {"method": "r²SCAN", "program": "dft", "energy_above_hull_meV_per_atom": 55, "magnetic_order": "none"}, "notes_on_the_results": {"notes": ["By Löwdin's projections, Sb's valence shell holds 1.71 s and 1.51 p electrons, of which the p orbital along the axis of Vzz holds 0.62 electrons, and the two across it 0.45 each on average. These counts move charge from anions to cations, so they compare only between sites with like neighbours, and to about 0.03 electron. In our tests an imbalance of under 0.2 electron followed the gradient poorly. In a few test crystals an s electron was worth about −19 mm/s of shift, and a p electron +1."]}, "run_times": {"this_property": ["r²SCAN single point with electric field gradients (10 atoms, 162 k-points): 22 s on 4 vCPUs (Intel Xeon).", "r²SCAN single point (10 atoms, 162 k-points): 36 s on 4 vCPUs (Intel Xeon).", "Together these used 3.9 vCPU-minutes."]}}